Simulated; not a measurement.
{"formula": "TaP4S4Cl5", "space_group": "P-1", "property": "refractive index and optical absorption", "method": {"name": "r²SCAN+rVV10 by independent particles, moved to HSE06's gap, without excitons, local fields, phonons or spin–orbit coupling", "program": "dft", "known_error": "In our tests on three crystals of molecules or rare-gas atoms the refractive index was 6 to 9% too high, partly because their relaxed cells are denser than the measured ones."}, "notes": ["The onsets rest on HSE06's gap, which is too narrow in such crystals, and leave out excitons, which lower a real edge and so take back much of that error, or reverse it. In our two tests, that gap lay 0.3 and 0.4 eV above the measured edge of absorption."], "caution": "Some of these results are doubtful; see the notes after them.", "structure": {"cell": {"a": 6.524, "b": 9.055, "c": 13.057, "alpha": 77.88, "beta": 87.64, "gamma": 69.07}, "sites": [["Ta", "2i", 0.1294, 0.259, 0.3359], ["P", "2i", 0.0784, 0.0662, 0.8368], ["P", "2i", 0.1242, 0.6087, 0.0688], ["P", "2i", 0.1222, 0.5615, 0.2533], ["P", "2i", 0.3132, 0.8328, 0.171], ["S", "2i", 0.1383, 0.1647, 0.9618], ["S", "2i", 0.1422, 0.2406, 0.7161], ["S", "2i", 0.379, 0.703, 0.0484], ["S", "2i", 0.3792, 0.626, 0.2944], ["Cl", "2i", 0.1306, 0.6176, 0.5532], ["Cl", "2i", 0.1451, 0.6535, 0.7966], ["Cl", "2i", 0.1295, 0.0015, 0.384], ["Cl", "2i", 0.3914, 0.2097, 0.2062], ["Cl", "2i", 0.4056, 0.2403, 0.4493]], "relaxed_in": "r²SCAN+rVV10", "starting_structure": "a calculated one from the Materials Project"}, "values": {"refractive_index_at_long_wavelengths": 2.25, "electronic_permittivity": 5.04, "refractive_index_at_589_nm": 2.38, "refractive_index_at_589_nm_by_polarisation": {"at 28° from b": 2.35, "nearly perpendicular to the bc plane": 2.39, "at 16° from c": 2.4}, "birefringence_at_long_wavelengths": 0.022, "birefringence_at_589_nm": 0.045, "abbe_number": null, "onset_of_direct_absorption_at_1_per_μm_eV": 2.66, "onset_above_band_gap_eV": 0.12, "onset_of_direct_absorption_at_10_per_μm_eV": 3.75, "direct_absorption_at_589_nm_per_μm": 0, "efficiency_of_an_ideal_solar_cell_0.5_μm_thick_by_direct_absorption_percent": 9.0}, "ground_state": {"method": "r²SCAN+rVV10", "program": "dft", "energy_above_hull_meV_per_atom": 7, "magnetic_order": "none"}, "notes_on_the_results": {"notes": ["Every transition is moved up by 0.67 eV, which makes the least direct gap 2.54 eV, as in HSE06. That is also its band gap.", "The transition across r²SCAN+rVV10's least direct gap, at Γ, is weak: its Kane energy 2|p|²/m is 0.01 eV, as a mean over polarisations. The first transition at that point whose mean Kane energy is 1 eV or more lies 1.86 eV higher.", "The polarisations' onsets lie close together: their spread, from where one reaches 1 per μm to where all do, is 0.05 eV.", "Up to 10 eV, the mean ε₂, smoothed by 0.1 eV, has 5 peaks, of which the lowest in energy and the most prominent are 1.3 at 3.0 eV, 6.4 at 4.9 eV, 6.1 at 6.8 eV and 5.6 at 9.6 eV.", "The mean index rises by 0.1603 from 656 to 486 nm, for an Abbe number of 8.6, which doesn't count, since the crystal absorbs at or near those wavelengths.", "Sunlight (AM1.5G) offers 5.7 mA/cm² above the band gap of 2.54 eV, of which a film 500 nm thick on a mirror, with no reflection at its front, absorbs 4.4. With only the radiative loss of a perfect absorber with that gap, a film's efficiency would be 9.0%.", "Spin–orbit coupling, which is left out, narrows the least direct gap by 0.07 eV, and may move the onsets by as much.", "The remaining notes are on the crystal's structure and ground state.", "In our tests on crystals of molecules, so narrow a gap in r²SCAN+rVV10 was typically 25 to 40% narrower than HSE06's."]}, "run_times": {"this_property": ["HSE06 single point with band energies (28 atoms, 18 k-points, bands at 8 k-points): 38 s on 32 vCPUs (AMD EPYC).", "r²SCAN+rVV10 single point with independent-particle optics (28 atoms, 24 k-points, 12-point k-mesh for the optics, 230 bands, k·p interpolation between the k-points): 51 s on 16 vCPUs (AMD EPYC).", "r²SCAN+rVV10 single point with independent-particle optics (28 atoms, 24 k-points, 1 k-point for the optics, 59 empty bands): 36 s on 16 vCPUs (AMD EPYC).", "Together these used 43 vCPU-minutes."]}}